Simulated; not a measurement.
{"formula": "C2N3S3", "space_group": "P2_1/c", "property": "refractive index and optical absorption", "method": {"name": "r²SCAN+rVV10 by independent particles, moved to HSE06's gap, without excitons, local fields, phonons or spin–orbit coupling", "program": "dft", "known_error": "We have no test on magnets, and in our tests on 54 other crystals with direct gaps over 1.2 eV, it missed the refractive index measured below the gap by 3% on average."}, "notes": ["The onsets rest on HSE06's gap, which is too narrow in such crystals, and leave out excitons, which lower a real edge and so take back much of that error, or reverse it. In our two tests, that gap lay 0.3 and 0.4 eV above the measured edge of absorption.", "The remaining notes are on the crystal's structure and ground state.", "r²SCAN+rVV10 can choose the wrong magnetic order, or give one to a crystal that really has none."], "caution": "Some of these results are doubtful; see the notes after them.", "structure": {"cell": {"a": 9.33, "b": 3.573, "c": 14.919, "beta": 104.67}, "sites": [["C", "4e", 0.1746, 0.2423, 0.0843], ["C", "4e", 0.3205, 0.1224, 0.6274], ["N", "4e", 0.1503, 0.1919, 0.9943], ["N", "4e", 0.187, 0.192, 0.7566], ["N", "4e", 0.4047, 0.0698, 0.5699], ["S", "4e", 0.0652, 0.1793, 0.1608], ["S", "4e", 0.3035, 0.1858, 0.4661], ["S", "4e", 0.3514, 0.062, 0.7459]], "relaxed_in": "r²SCAN+rVV10", "starting_structure": "a measured one from the Crystallography Open Database"}, "values": {"refractive_index_at_long_wavelengths": 2.35, "electronic_permittivity": 5.56, "refractive_index_at_589_nm": 1.72, "refractive_index_at_589_nm_by_polarisation": {"along b": 0.09, "at 28° from a": 2.23, "at 14° from c": 2.85}, "birefringence_at_long_wavelengths": 0.537, "birefringence_at_589_nm": 2.761, "abbe_number": null, "onset_of_direct_absorption_at_1_per_μm_eV": 1.59, "onset_above_band_gap_eV": 0.03, "onset_of_direct_absorption_at_10_per_μm_eV": 1.69, "direct_absorption_at_589_nm_per_μm": 6.9, "efficiency_of_an_ideal_solar_cell_0.5_μm_thick_by_direct_absorption_percent": 23.9}, "ground_state": {"method": "r²SCAN+rVV10", "program": "dft", "energy_above_hull_meV_per_atom": 438, "magnetic_order": "antiferromagnetic"}, "notes_on_the_results": {"notes": ["Every transition is moved up by 0.81 eV, which makes the least direct gap 1.57 eV, as in HSE06. That is also its band gap, to within 0.02 eV.", "The transition across r²SCAN+rVV10's least direct gap is forbidden or nearly so: its Kane energy 2|p|²/m is under 0.01 eV. The first transition at that point whose mean Kane energy is 1 eV or more lies 2.40 eV higher.", "The polarisations' onsets lie close together: their spread, from where one reaches 1 per μm to where all do, is 0.06 eV.", "Up to 9 eV, the mean ε₂, smoothed by 0.1 eV, has peaks of 5.8 at 1.8 eV, 4.9 at 2.7 eV, 7.6 at 4.0 eV and 7.8 at 7.3 eV.", "Light of 589 nm lies above the direct gap, so the index there is the real part of a complex one, which we haven't tested and which can change fast with the wavelength. The mean index rises by 1.0057 from 656 to 486 nm, for an Abbe number of 0.7, which doesn't count, since the crystal absorbs at or near those wavelengths.", "The mean indices, the absorption, its onsets and the efficiency are from n and k averaged over the three principal polarisations, whose permittivities are the eigenvalues of the complex tensor. The electronic permittivity is the mean of those eigenvalues in the static limit, and so needn't be the mean index squared. At 589 nm the three polarisations have indices of 0.09, 2.23 and 2.85, and coefficients 4πk/λ of 19, 0.29 and 1.5 per μm. Where the polarisations differ much, a real film or powder can be far from their mean, depending on its grains' size and orientation. For the first polarisation, ε₁ is negative, and a flat face would reflect 82% of the light, so the coefficient says how fast light dies away inside the crystal, and not how much of a beam is absorbed. Strong transitions at lower photon energies push at least one polarisation's ε₁ near or below zero there. Local fields and those transitions' lifetimes would move and weaken that resonance, so the values at this wavelength are only rough.", "Sunlight (AM1.5G) offers 26.7 mA/cm² above the band gap of 1.56 eV, of which a film 500 nm thick on a mirror, with no reflection at its front, absorbs 20.7. With only the radiative loss of a perfect absorber with that gap, a film's efficiency would be 23.9%. That is as uncertain as the absorption near the edge.", "At photon energies where a polarisation has a negative ε₁ and an ε₂ under 0.05, it reflects light and hardly absorbs it, so its k counts as zero in the absorption, the onsets and the efficiency.", "The shift exceeds the gap that it corrects, so the strength of the absorption near the edge is uncertain. Where that absorption is strong, the index is uncertain too, even at long wavelengths. In a magnet one shift for all transitions is crude, and those within an ion's own shell, which colour many such crystals, are missing. Its magnetic order, with its orbitals, has less symmetry than the given structure, and so adds to any difference between polarisations. Domains, or warmth, would average that part out. Local fields, which are strong in a molecule or a molecular ion, would lower the index most along its bonds, and can halve the birefringence.", "The remaining notes are on the crystal's structure and ground state.", "Its volume ends 6% smaller than in the measured structure from which it began. The calculation leaves out thermal and zero-point expansion.", "Where a spin is spread over several atoms, as here, the gap in r²SCAN+rVV10 was typically about half of HSE06's in our tests."]}, "run_times": {"this_property": ["HSE06 single point with band energies (64 atoms, 6 k-points, bands at 7 k-points, spin-polarised): 1.9 min on 32 vCPUs (AMD EPYC).", "r²SCAN+rVV10 single point with independent-particle optics (64 atoms, 50 k-points, 364 bands, k·p interpolation between the k-points, spin-polarised): 4.3 min on 16 vCPUs (Intel Xeon).", "r²SCAN+rVV10 single point with independent-particle optics (64 atoms, 50 k-points, 1 k-point for the optics, 82 empty bands, spin-polarised): 3.9 min on 16 vCPUs (AMD EPYC).", "Together these used 3.2 vCPU-hours."]}}